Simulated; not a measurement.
{"property": "XPS core-level shifts at a defect", "host": "monoclinic ZrO₂", "formula": "ZrO2", "space_group": "P2_1/c", "defect": "Ca on a site of Zr next to an interstitial H", "symbol": "Ca_Zr–H_i(-1)", "charge": -1, "series": ["Core-level shifts of Ca in monoclinic ZrO₂", "Core-level shifts of the host's atoms around a guest on a site of Zr next to an interstitial H in monoclinic ZrO₂"], "method": "Every value is calculated by DFT, and not measured, in the plane-wave PAW program VASP 6.6.1. The cell has 144 sites, on a lattice from r²SCAN in our DFT code, with one mean-value k-point, a cutoff of 410 eV and the PAW files Ca_sv, H, O and Zr_sv. The start is the lowest state of this charge in an earlier search of many sites, shapes and spins, in r²SCAN and HSE06. Its relaxation is in the meta-GGA r²SCAN, as a closed shell. That state's bonds, charges and core levels are used to choose at most three atoms, within 5.5 Å of the defect. On that structure, r²SCAN, the screened hybrid HSE06 and the GGA PBEsol give each one's binding energy as the difference of two total energies (ΔSCF), without and with a whole core hole. Its electron leaves the cell, the valence electrons relax, and the atoms and the other core electrons are held. The hole has no spin, and there is no spin–orbit coupling. Such an energy holds a constant of the PAW file, so only its shift is given, from a reference in the same supercell. Our own code aligns each cell with the perfect one by its far atoms' core levels, and takes out the potential of a charged defect's images, as Kumagai and Oba's point charges (Phys. Rev. B 89, 195205) in the crystal's calculated static permittivity. Bader charges are from critic2, with the smooth valence density summed in the whole density's basins, so they can differ from all-electron ones. The warm-ups start from neutral atoms' density, which in a charged cell draws a harmless warning from VASP's mixer (BRMIX).", "definitions": "A positive shift is to a higher binding energy. It's that between two peaks of one sample, with one Fermi level, in the limit of few defects. A defect that moves the Fermi level also moves all the peaks together, which isn't counted. A charged defect's own potential is counted, with no screening by free carriers or by a nearby defect of the other sign. The initial-state part is from the Kohn–Sham core level in the ground state, and the screening part is the rest, which is negative where the electrons screen the hole better than at the reference. The final state is the one that an SCF with a closed shell reached, and there are no satellites, widths or intensities. Few atoms lie beside a dilute defect, so a shift doesn't show that its peak could be seen. A small v is a vacancy.", "lab_check": "This method missed its lab check, whose mark was a mean miss of 25%. On 36 shifts of a host's atom with one or two known bonds changed, r²SCAN's mean miss was 0.63 eV, or 56% of the measured shifts' mean size (59% in HSE06 and 52% in PBEsol). Of the 34 that were measured at 0.3 eV or more, it gave 33 the right sign and 1 almost no shift, but it gave the smaller shift of Si–H in silicon the wrong sign. All are lines of O, C, Si, Ge or As, so no metal's line was checked, and none was measured at a lone defect in a bulk crystal. They are of the same bond at a surface, at an interface or in a film, where its strain, screening and charge differ. Our shift was too large in 13 of the 14 where our defect was charged (mostly O–H), and too small in 15 of the 22 where it was neutral. On 6 shifts between two forms of a guest, mostly in heavily doped or implanted samples, r²SCAN's mean miss was 2.55 eV (89%), with every sign right. Most of that miss is from two shifts in SiO₂ between forms of opposite charge, which it made about 2.5 times too large.", "known_error": "In our tests in r²SCAN, a cell about twice as large moved 35 shifts at 16 charged defects by a mean 0.02 eV (1.5% of their mean size) and at most 0.08, and 12 shifts at 6 neutral ones by a mean 0.04 eV (6%) and at most 0.15, at a deep defect in silicon. A cutoff of 600 eV with harder PAW files for the light elements moved 20 shifts by a mean 0.01 eV (0.7%). Like atoms' core levels in the perfect cells differ by up to 0.04 eV, and mostly by under 0.01, so a shift of under 0.1 eV means little. Searching 61 defects again, with three times the random moves, found a lower state at 7 of their 183 stable charges (4%).", "notes": ["H has no core level."], "lines": [{"line": "Ca 2p", "atom": "Ca2", "which": "the defect's own Ca", "neighbours_in_r²SCAN": "1 H at 2.19 Å and 7 O at 2.25 to 2.38 Å", "Bader_charge_in_r²SCAN_e": 1.55, "against": "the line of Ca_Zr(-2) in the same crystal", "shift_eV": {"r²SCAN": 0.34, "HSE06": 0.36, "PBEsol": 0.31}, "agreement_between_methods": "The three methods agree on the sign. They span 0.05 eV, or 15% of their mean size.", "parts_in_r²SCAN_eV": {"initial_state": 0.36, "screening": -0.02}, "alignment_and_images_included_in_r²SCAN_eV": 0.17, "reference_sites_in_r²SCAN": [{"neighbours": "7 O at 2.21 to 2.41 Å", "Bader_charge_e": 1.56}]}, {"line": "O 1s", "atom": "O3", "which": "an O that is bonded to H, and is on or near a site of its own, 1.0 Å from the nearest part of the defect", "neighbours_in_r²SCAN": "1 H at 0.99 Å, 2 Zr at 2.11 to 2.25 Å and 1 Ca at 2.31 Å", "Bader_charge_in_r²SCAN_e": -1.37, "against": "the line of O on the same kind of site in the perfect crystal", "shift_eV": {"r²SCAN": 1.39, "HSE06": 1.41, "PBEsol": 1.25}, "shift_from_the_mean_line_of_all_its_sites_eV": {"r²SCAN": 1.17, "HSE06": 1.16, "PBEsol": 1.03}, "agreement_between_methods": "The three methods agree on the sign. They span 0.16 eV, or 12% of their mean size.", "parts_in_r²SCAN_eV": {"initial_state": 0.6, "screening": 0.79}, "alignment_and_images_included_in_r²SCAN_eV": -0.21, "reference_sites_in_r²SCAN": [{"share": 0.5, "neighbours": "4 Zr at 2.15 to 2.27 Å", "Bader_charge_e": -1.36, "shift_from_the_mean_eV": 0.22}, {"is_this_atom's": true, "share": 0.5, "neighbours": "3 Zr at 2.05 to 2.16 Å", "Bader_charge_e": -1.3, "shift_from_the_mean_eV": -0.22}]}, {"line": "O 1s", "atom": "O7", "which": "of the O at and around the defect, the one with the largest initial-state shift, which is on or near a site of its own, 2.3 Å from the nearest part of the defect", "neighbours_in_r²SCAN": "3 Zr at 2.10 to 2.21 Å and 1 Ca at 2.29 Å", "Bader_charge_in_r²SCAN_e": -1.36, "against": "the line of O on the same kind of site in the perfect crystal", "shift_eV": {"r²SCAN": -0.58, "HSE06": -0.63, "PBEsol": -0.56}, "shift_from_the_mean_line_of_all_its_sites_eV": {"r²SCAN": -0.36, "HSE06": -0.38, "PBEsol": -0.33}, "agreement_between_methods": "The three methods agree on the sign. They span 0.07 eV, or 12% of their mean size.", "parts_in_r²SCAN_eV": {"initial_state": -0.61, "screening": 0.03}, "alignment_and_images_included_in_r²SCAN_eV": -0.21, "reference_sites_in_r²SCAN": [{"is_this_atom's": true, "share": 0.5, "neighbours": "4 Zr at 2.15 to 2.27 Å", "Bader_charge_e": -1.36, "shift_from_the_mean_eV": 0.22}, {"share": 0.5, "neighbours": "3 Zr at 2.05 to 2.16 Å", "Bader_charge_e": -1.3, "shift_from_the_mean_eV": -0.22}]}], "structure_in_r²SCAN": {"shape": "One H lies between the sites, with 1 O at 0.99 Å. One Ca lies on a 7-fold site of Zr, with 1 H at 2.19 Å and 7 O at 2.25 to 2.38 Å. Those two atoms are 2.19 Å apart.", "largest_force_eV_per_Å": 0.03, "triplet_above_the_closed_shell_at_this_structure_and_k_point_eV": 4.26, "nearest_and_most_shifted_atoms": {"columns": "atom, x, y and z (Å from the defect's middle), Bader charge (e), and initial-state shift (eV; Ca 2p, O 1s and Zr 3d) from its own site in the perfect crystal, or for one of the defect's own atoms from its reference", "rows": ["H1 0.984 -0.327 -0.351 +0.65 –", "Ca2 -0.984 0.328 0.352 +1.55 +0.36", "O3 0.532 -1.205 -0.463 -1.37 +0.60", "O4 1.095 1.195 0.504 -1.31 -0.48", "O5 -1.599 1.824 -1.219 -1.35 -0.54", "O6 -2.065 1.903 1.570 -1.34 -0.41", "O7 -2.559 -0.972 1.389 -1.36 -0.61", "O8 -0.059 -0.458 2.334 -1.29 -0.54", "O9 -2.000 -0.889 -1.419 -1.35 -0.44", "Zr10 2.185 -2.474 -0.131 +2.64 -0.17", "O11 3.183 -0.829 -1.363 -1.36 -0.10", "O12 2.776 -0.945 1.274 -1.36 -0.12", "O13 0.800 -0.445 -3.065 -1.30 -0.10", "Zr14 -0.416 -1.939 -2.365 +2.67 -0.01", "Zr15 2.524 0.670 -2.780 +2.65 -0.10", "Zr16 1.623 0.644 2.476 +2.64 -0.28", "Zr17 -1.280 -1.924 2.924 +2.64 -0.34"]}, "references": {"Ca_Zr(-2)": "One Ca lies on a 7-fold site of Zr, with 7 O at 2.21 to 2.41 Å."}, "primitive_cell_Å": ["5.1534 0.0000 -0.0098", "0.0000 5.2249 0.0000", "-0.8617 0.0000 5.2606"], "supercell_matrix": [[-1, -2, -1], [1, -2, 1], [-2, 1, 1]], "nearest_image_Å": 12.5}, "run_times": ["r²SCAN relaxation in VASP, with core levels and a triplet's single point, 2 runs (144 to 145 atoms): 763 to 1,917 s each on 16 vCPUs (Intel Xeon).", "r²SCAN relaxation of the perfect cell in VASP, with core levels and Bader charges (144 atoms): 405 s on 16 vCPUs (AMD EPYC).", "r²SCAN single point in VASP, and its Bader charges in critic2, 3 runs (144 to 145 atoms): 253 to 431 s each on 16 vCPUs (AMD EPYC).", "r²SCAN single points without a core hole and with each, in VASP, from a semilocal warm-up, 3 runs (144 to 145 atoms): 598 to 1,090 s each on 16 vCPUs (AMD EPYC).", "HSE06 single point without a core hole, in VASP, from a semilocal warm-up, 3 runs (144 to 145 atoms): 725 to 1,351 s each on 16 vCPUs (AMD EPYC, Intel Xeon).", "HSE06 single point with a core hole, in VASP, from a semilocal warm-up, 6 runs (144 to 145 atoms): 919 to 1,295 s each on 16 vCPUs (AMD EPYC, Intel Xeon).", "PBEsol single points without a core hole and with each, in VASP, from a semilocal warm-up, 3 runs (144 to 145 atoms): 300 to 523 s each on 16 vCPUs (AMD EPYC, Intel Xeon).", "PBEsol single point without a core hole, in VASP, from a semilocal warm-up (144 atoms): 140 s on 16 vCPUs (AMD EPYC)."]}